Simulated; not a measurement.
{"formula": "Y2Ga8Al", "space_group": "P4/mmm", "property": "orbital make-up of the electronic states", "method": {"name": "r²SCAN, with Löwdin's projections of the states", "program": "our DFT code", "known_error": "In our tests on 61 crystals, our DFT code and VASP agreed within 0.05 eV on a centre and 1 point on a share nine times in ten, but another choice of orbitals often changes a share by 10 to 60% of itself, and typically moves a centre by 0.1 eV, or by 0.3 for an early metal's d and 0.7 for a metal's p."}, "notes": ["Our DFT code projects the states on free atoms' orbitals, made orthogonal by Löwdin's method, and our own script averages over energy, so counts and shares are approximate.", "A shell's centre is the mean energy of the middle 80% of its filled states, over all its element's atoms, and its marks are the means around their 10% and 90% points. Its count includes its share of the bonds, so a formally empty shell has one too.", "Energies are from the Fermi level, and states are counted down to −17 eV. A shell may have gaps between its marks, so its centre is a mean and needn't be a level. Weight in a distant band can pull a mark far out, and the centre too.", "Densities of states are of both spins, and are converged to about 5%, except beside narrow peaks and in dips. Those at the Fermi level are averaged over about 0.1 eV, so beside a steep edge they take in its tail.", "The rest of the states lies in shells that aren't named, such as most elements' outer s, or in no orbital, as between the atoms. Most metals' empty p shells aren't projected on, so their neighbours' counts and shares take in part of that weight.", "The d shell of Y is wide enough to take in part of the neighbours' states, so its weight in the filled states and at the Fermi level can be too high."], "values": {"filled_shells": {"Y 4d": {"electrons_per_atom": 2.4, "centre_eV": -2.93, "lower_mark_eV": -6.9, "upper_mark_eV": -0.6}, "Ga 4s": {"electrons_per_atom": 1.1, "centre_eV": -6.06, "lower_mark_eV": -9.5, "upper_mark_eV": -1.7}, "Ga 4p": {"electrons_per_atom": 1.9, "centre_eV": -3.49, "lower_mark_eV": -8.2, "upper_mark_eV": -0.8}, "Al 3p": {"electrons_per_atom": 2.1, "centre_eV": -5.33, "lower_mark_eV": -9.1, "upper_mark_eV": -1.8}}, "states_at_the_fermi_level_per_eV_per_atom": 0.35, "mean_states_per_eV_per_atom_in_ranges_from_the_fermi_level": {"−1.5 to 0 eV": 0.36, "−0.3 to 0 eV": 0.27, "0 to 0.3 eV": 0.36, "0 to 1.5 eV": 0.4}, "shares_at_the_fermi_level_percent": {"Ga 4p": 53, "Ga 4s": 20, "Y 4d": 19, "Al 3p": 3, "the rest": 5}, "states_at_the_fermi_level_per_eV_per_atom_of_its_element": {"Y 4d": 0.37, "Ga 4s": 0.094, "Ga 4p": 0.25, "Al 3p": 0.12}}, "structure": {"cell": {"a": 4.393, "c": 10.982}, "sites": [["Y", "2g", 0, 0, 0.3098], ["Ga", "2e", 0, 0.5, 0.5], ["Ga", "2h", 0.5, 0.5, 0.3111], ["Ga", "4i", 0, 0.5, 0.1263], ["Al", "1a", 0, 0, 0]], "relaxed_in": "r²SCAN", "starting_structure": "a calculated one from the Alexandria database"}, "ground_state": {"method": "r²SCAN", "program": "our DFT code", "energy_above_hull_meV_per_atom": 81, "magnetic_order": "none"}, "notes_on_the_results": {"notes": ["Within 1.5 eV of the Fermi level the density of states, per eV and atom and averaged over about 0.1 eV, is highest (0.46) at +0.90 eV. Within 1.5 eV of the Fermi level it is lowest (0.24) at −0.15 eV."]}, "run_times": {"this_property": ["Our DFT code, r²SCAN single point with density of states (11 atoms, 256 k-points, 1,350-point k-mesh for the density of states): 16 s on 16 vCPUs (AMD EPYC)."]}}